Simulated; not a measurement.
{"formula": "SrIn3Bi2", "space_group": "C2/m", "property": "plasma frequency and Fermi velocity", "method": {"name": "r²SCAN+rVV10", "program": "The DFT code and BoltzTraP2 26.3.1", "known_error": "In our tests on 28 metals, its plasma frequencies missed the measured ones by 13% in the median and were mostly too high, most of all in the magnets Fe and FeSn, at 1.7 and 2.6 times the measured."}, "notes": ["BoltzTraP2 interpolated the bands from 3302 irreducible k-points. The sums over the Fermi surface are at 300 K, without spin–orbit coupling. The plasma frequency is Drude's, unscreened. All electrons are taken to have one mean free path λ, which isn't calculated. Correlations that make electrons heavier are left out."], "values": {"plasma_frequency_eV": 2.92, "rms_fermi_velocity_1e5_m_per_s": 5.86, "resistivity_times_mean_free_path_1e-16_ohm_m2": 36.0, "lowest_plasma_frequency_eV": 2.28, "highest_plasma_frequency_eV": 3.37, "resistivity_times_mean_free_path_along_best_axis_1e-16_ohm_m2": 28.8, "resistivity_times_mean_free_path_along_worst_axis_1e-16_ohm_m2": 52.2}, "structure": {"cell": {"a": 16.683, "b": 4.989, "c": 9.235, "beta": 99.53}, "sites": [["Sr", "4i", 0.1644, 0, 0.2927], ["In", "4i", 0.0788, 0, 0.9042], ["In", "4i", 0.3078, 0, 0.0009], ["In", "4i", 0.4001, 0, 0.442], ["Bi", "4i", 0.1921, 0, 0.6745], ["Bi", "4i", 0.4795, 0, 0.7646]], "relaxed_in": "r²SCAN+rVV10", "starting_structure": "a calculated one from the Alexandria database"}, "ground_state": {"method": "r²SCAN+rVV10", "program": "dft", "energy_above_hull_meV_per_atom": 63, "magnetic_order": "none"}, "notes_on_the_results": {"notes": ["The plasma frequency is 3.37 eV along b, 3.00 at 25° from [101] and 2.28 at 7° from [10−1], with a root mean square of 2.92. On their own k-mesh, these sums have 0.30 states per eV and atom at the Fermi level.", "The resistivity times λ is 28.8 × 10⁻¹⁶ Ω m² along b, 33.8 at 26° from [101] and 52.2 at 6° from [10−1], with a harmonic mean of 36.0."]}, "run_times": {"this_property": ["r²SCAN+rVV10 single point with band energies, 10 runs (12 atoms, 128 k-points): from 15 s (bands at 58 k-points) to 82 s (bands at 1,651 k-points) on 16 vCPUs (AMD EPYC), summing to 7.1 min.", "BoltzTraP2, band interpolation and Boltzmann transport, 4 runs (12 atoms, 4 bands): from 2 s (58 irreducible k-points) to 6 s (1,169 irreducible k-points) on 4 vCPUs (Intel Xeon), summing to 13 s.", "BoltzTraP2, band interpolation and Boltzmann transport (12 atoms, 4 bands, 3,302 irreducible k-points): 24 s on 32 vCPUs (Intel Xeon).", "Together these used 2.1 vCPU-hours."]}}